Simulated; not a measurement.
{"formula": "TiPt12Zn3", "space_group": "P4/mmm", "property": "optical response and colour of a metal", "method": {"name": "r²SCAN", "program": "dft", "known_error": "In our tests on 21 metals, its reflectance near 633 nm missed the measured one by 4 percentage points in the median, but by 19 to 28 in copper, TiN and AuAl₂, and in an earlier test by 38 in VN."}, "notes": ["The spectrum is that of independent particles, without local fields or spin–orbit coupling. The free electrons' damping isn't calculated, but taken as 0.1 eV. The transitions between bands are smeared by 0.1 eV, and their lifetimes, which would smooth peaks and dips, are left out.", "A reflectance is a flat surface's at normal incidence, and the colour is that of its mirror reflection in daylight. They and ε are means over polarisations. The film is free-standing and has that mean ε, and the sunlight is AM1.5G. The sphere is far smaller than the wavelength, and a value for a range is a mean over photon energy. The dip is the lowest clear local minimum from 390 to 750 nm, and its place is only rough.", "The lowest plasmon is taken as the first energy at which ε₁ rises through zero with an ε₂ under 2, or under 5 if that zero is sharp."], "structure": {"cell": {"a": 3.903, "c": 15.575}, "sites": [["Ti", "1a", 0, 0, 0], ["Pt", "1c", 0.5, 0.5, 0], ["Pt", "1d", 0.5, 0.5, 0.5], ["Pt", "2h", 0.5, 0.5, 0.2495], ["Pt", "4i", 0, 0.5, 0.1235], ["Pt", "4i", 0, 0.5, 0.3751], ["Zn", "1b", 0, 0, 0.5], ["Zn", "2g", 0, 0, 0.2526]], "relaxed_in": "r²SCAN", "starting_structure": "a calculated one from the Alexandria database"}, "values": {"unscreened_plasma_energy_of_free_electrons_eV": 4.65, "least_unscreened_plasma_energy_over_polarisations_eV": 3.74, "polarisation_of_plasmon_and_onset": "across c", "lowest_plasmon_eV": null, "interband_onset_eV": null, "reflectance_percent": {"450 nm": 62, "550 nm": 66, "633 nm": 66, "650 nm": 66}, "permittivity_at_633_nm": {"ε1": -6.3, "ε2": 39}, "dip_in_reflectance": {"wavelength_nm": 400, "reflectance_percent": 57}, "interband_ε2": {"0.5 eV": 52, "0.75 eV": 55, "1 eV": 39, "1.25 eV": 36, "1.5 eV": 33, "2 eV": 38, "3 eV": 17, "5 eV": 5.1}, "plasmonic_quality_−ε1/ε2_at_633_nm": 0.16, "colour_CIELAB": {"L*": 85, "a*": -1, "b*": 4, "C*": 4}, "sunlight_absorbed_by_an_opaque_piece_percent": 34, "daylight_through_a_10_nm_film_percent": 13, "width_of_hyperbolic_range_eV": 0.0, "absorption_of_a_small_sphere_in_water_um2_per_um3": {"400 to 700 nm": 11, "700 to 1350 nm": 3.7}, "mean_interband_ε2_from_800_to_2500_nm": 43}, "ground_state": {"method": "r²SCAN", "program": "dft", "energy_above_hull_meV_per_atom": 2, "magnetic_order": "none"}, "notes_on_the_results": {"notes": ["The free electrons' plasma energy is 4.65 eV (5.0 across c and 3.7 along c). The plasmon is given for light polarised across c, where the crystal conducts best. That polarisation's ε₁ first rises through zero at 1.26 eV, but with an ε₂ of 36 that is too damped to count as a plasmon. That polarisation has no plasmon up to 24 eV.", "Up to 8 eV, the mean ε₂ of the transitions between bands has a local peak of 44 at 1.8 eV. For light polarised across c, the ε₂ of the transitions between bands is already over 1 at 0.3 eV, the lowest energy that is looked at, so no onset is given.", "At 633 nm, depending on the polarisation, it reflects 66% across c and 68% along c, a contrast of 2 points.", "The absorption of a small sphere of it in water has no strong, clear peak between 0.5 and 5 eV, but rises to 103 μm² per μm³ by 5 eV. The sphere's plasmon needs ε₁ near −3.5 and a small ε₂.", "From 6.28 eV to 6.44 eV, ε₁ is negative for one polarisation and positive for another, and that is the widest of several such stretches. But to count as hyperbolic it has to be larger in size than ε₂ in both, and no such range is 0.05 eV wide. Within that stretch it comes nearest at 6.36 eV, where ε is −0.40 + 5.0i across c and 0.16 + 5.2i along c."]}, "run_times": {"this_property": ["r²SCAN single point with independent-particle optics (16 atoms, 256 k-points, 128-point k-mesh for the optics, 273 bands, k·p interpolation between the k-points): 7.9 min on 4 vCPUs (Intel Xeon)."]}}